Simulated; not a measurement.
{"formula": "BaFePuO6", "space_group": "P-31c", "property": "Bader charges", "method": {"name": "r²SCAN+U (U = 2.5 eV on Fe and 1 eV on Pu), with Bader's analysis of the density", "program": "our DFT code", "known_error": "In our tests on over 100 crystals, our DFT code's and VASP's mean charges of an element differed by 0.01 e in the median, and by about 0.3 e at most, in perchlorates, where our DFT code's match a calculation with all the electrons."}, "notes": ["A Bader charge is not an oxidation state: in a salt it's usually smaller, and in an alloy it also counts how the atoms share the space.", "Our own script averages the atoms' charges, and gives any maximum of the density on a bond between two like atoms of a non-metal or metalloid to those atoms.", "The values leave out spin–orbit coupling.", "The remaining notes are on the crystal's structure and ground state.", "In our tests on oxides, the gap in r²SCAN with a U missed measured ones by 0.5 eV on average, and was about as often too wide as too narrow.", "With spin–orbit coupling a gap in r²SCAN+U is usually too narrow, so it needn't be nearer the real one than the gap without.", "r²SCAN+U can choose the wrong magnetic order, or give one to a crystal that really has none."], "caution": "The crystal's structure or ground state is in some doubt; see the notes after the results.", "structure": {"cell": {"a": 5.362, "c": 11.554}, "sites": [["Ba", "2b", 0, 0, 0], ["Fe", "2c", "1/3", "2/3", 0.25], ["Pu", "2d", "2/3", "1/3", 0.25], ["O", "12i", 0.0042, 0.3772, 0.6543]], "relaxed_in": "r²SCAN+U (U = 2.5 eV on Fe and 1 eV on Pu)", "starting_structure": "a calculated one from the Alexandria database"}, "values": {"mean_charges_e": {"Ba": 1.71, "Fe": 1.92, "Pu": 2.74, "O": -1.06}, "mean_basin_volumes_Å3": {"Ba": 26.1, "Fe": 7.8, "Pu": 13.1, "O": 16.1}}, "ground_state": {"method": "r²SCAN+U", "program": "our DFT code", "energy_above_hull_meV_per_atom": 109, "magnetic_order": "ferromagnetic", "kind_of_order_is_decided_in_this_method": false}, "notes_on_the_results": {"notes": ["The remaining notes are on the crystal's structure and ground state.", "The ground state's moments on plutonium are the spins alone, without the orbital moments that spin–orbit coupling brings. The real moments on plutonium, and their order, may be quite different, or they may vanish.", "The magnetic order is undecided, since the lowest states are too close to rank with confidence.", "The gap depends on the order: in r²SCAN+U and on the same k-points, another state, with opposed spins and no net moment, has a gap that is 0.13 eV wider."]}, "run_times": {"this_property": ["Our DFT code, r²SCAN+U single point with Bader charges (18 atoms, 192 k-points, spin-polarised): 36 s on 16 vCPUs (Intel Xeon)."]}}